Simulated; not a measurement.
{"formula": "Mg2CdZnS4", "space_group": "I-42m", "property": "point defect", "of": {"defect": "interstitial H"}, "method": {"name": "r²SCAN supercell at one k-point, searched from several starting structures in PBEsol, corrected for its size, and set against HSE06's band edges", "program": "VASP 6.6.1, with our DFT code for the band edges and the permittivity, and pydefect 0.10.1 for the correction", "known_error": "Hydrogen's levels were 0.07 eV from measured ones on average in eight semiconductors, though in wide gaps it came out deep where a shallow state is also seen; formation energies were 0.5 eV off for Schottky and Frenkel pairs, nearly all in halides, and a like calculation of neutral oxygen vacancies was 0.8 eV off."}, "notes": ["Charges from +1 to −1 were calculated, in a supercell of 48 atoms whose images lie 10.6 Å apart. There, at one mean-value k-point, away from Γ, VASP relaxed ten defect structures with PBEsol, and then, with r²SCAN, the best at each charge that the defect held. A relaxation stops, often at its first step in the second functional, once it is predicted to gain under 4 meV more in the first or 8 meV in the second, and that gain is counted. One that runs out of steps may have up to 50 meV left. The size correction (after Kumagai and Oba) uses a static permittivity of 7.4 to 7.5 by axis.", "Only its likeliest places were calculated, so a lower one may have been missed. Only the nearest neighbours are listed, so longer bonds may be left out. HSE06 often makes so wide a gap too narrow, by a few tenths of an eV or, in the widest, by over 2 eV, so levels may lie further from one edge or both than is given, and one just inside the true gap may be missed. The edges' error also passes into the formation energies of charged states, and of those with a shallow or localised carrier.", "The remaining notes are on the crystal's structure and ground state.", "The gap in r²SCAN is typically 20 to 30% too narrow, by our tests."], "structure": {"cell": {"a": 5.669, "c": 11.184}, "sites": [["Mg", "4d", 0, 0.5, 0.25], ["Cd", "2a", 0, 0, 0], ["Zn", "2b", 0, 0, 0.5], ["S", "8i", 0.2348, 0.2348, 0.3748]], "relaxed_in": "r²SCAN", "starting_structure": "a calculated one from the Alexandria database"}, "values": {"host_band_gap_eV": 3.46, "stable_charges": [1, -1], "transition_levels": [{"charges": "+1/-1", "above_valence_band_eV": 2.31, "below_conduction_band_eV": 1.15}], "formation_energy_with_fermi_level_at_valence_band_top_eV": {"+1": -0.13, "-1": 4.49}, "formation_energy_with_fermi_level_in_mid_gap_eV": 1.6, "growth_for_these_energies": {"favours_the_defect": "most", "chemical_potentials_from_elements_at_0_K_eV": {"H": -0.71}, "in_equilibrium_with": ["H₂ gas at 1000 K and 1 bar"]}}, "ground_state": {"method": "r²SCAN", "program": "our DFT code", "energy_above_hull_meV_per_atom": 22, "magnetic_order": "none"}, "notes_on_the_results": {"notes": ["Aligned by the mean electrostatic potential, HSE06's valence-band top lies 0.44 eV below r²SCAN's, and its conduction-band bottom 0.12 eV above r²SCAN's, whose gap is 2.90 eV with the supercell's settings. Unless it is said below, a deep level stays put while those edges move, so its depth changes by that edge's shift.", "The level (+1/−1) takes more than one electron at once (negative U), and there the charge 0 lies 0.31 eV higher with its electron self-trapped (and its self-interaction taken out).", "At a charge of +1, it has 1 S at 1.35 Å, and one Zn atom has moved 0.7 Å away from it. At a charge of −1, it has 2 Mg at 2.00 Å and 1 Cd at 2.04 Å.", "The following capture's numbers are only for information, and aren't settled, since one of its two states is never stable. At a charge of 0 the defect can capture a hole from the valence-band top, which frees 2.62 eV. The atoms then move, by 3.9 amu^½ Å in mass-weighted distance, and give 1.30 eV to phonons, so the emission peaks at 1.32 eV. Of that relaxation, 0.16 eV is the correction for the cell's size, mostly for the ions' polarisation beyond it. The motion and its forces are only those within the cell. By the forces that set off that motion, the phonons' mean energy is 146 meV, and so the Huang–Rhys factor is 8.9. That makes the band 1.03 eV wide at half its height in the cold, and 1.03 eV at 300 K. The two states' parabolas cross 0.33 eV up, which is the classical barrier to capture without light. Any error in HSE06's gap passes into these energies. This capture is at the level (+1/0), 2.62 eV above the valence-band top and 0.84 eV below the conduction-band bottom. That isn't among the levels above, since the state at a charge of 0 misses being stable by 0.31 eV where it comes nearest. In that state the electron traps itself. 36% of its orbital is on one S, with 24% on one Zn and 15% on one H nearby. The S's bond to H, of 1.35 Å, lengthens by 0.32 Å, its 2 bonds to Mg, of 2.50 Å, shorten by 0.09 Å, and its bond to Cd, of 2.63 Å, shortens by 0.10 Å. The S moves 0.20 Å relative to those neighbours. Of the atoms that hold it, one H and one Zn close from 2.21 to 1.68 Å.", "With the Fermi level at the valence-band top, the formation energy is 2.48 eV at a charge of 0. By these runs that charge is never stable.", "H₂ is taken as no richer than at 1000 K and 1 bar, and all else is at 0 K. Steam and hydrogen's other gaseous compounds are counted only as solids at 0 K, so in a crystal that hydrogen reduces easily the true formation energy is higher. With the Fermi level less than 0.13 eV above the valence-band top its energy is below zero, so it would form until it had pushed the Fermi level back."]}, "run_times": {"this_property": ["Our DFT code, r²SCAN single point (8 atoms, 75 k-points): 8 s on 4 vCPUs (AMD EPYC).", "Our DFT code, HSE06 single point (8 atoms, 75 k-points): 28 s on 16 vCPUs (AMD EPYC).", "Our DFT code, r²SCAN single point with band energies (8 atoms, 5×5×5 k-mesh, bands at 4 k-points): 10 s on 4 vCPUs (AMD EPYC).", "Our DFT code, r²SCAN DFPT Γ-point phonons, permittivity and Born charges with their ground state (8 atoms, 75 k-points, further k-points of its own for the field's response): 15 s on 16 vCPUs (AMD EPYC).", "pydefect, finite-size charge corrections, 14 runs: 2 to 3 s each on 4 vCPUs (Intel Xeon), summing to 32 s.", "Its runs, timed or not, include those on the perfect crystal, and any on an element, but not those behind its hull of competing phases."]}}